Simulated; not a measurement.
{"material": "amorphous Si₁₁As₆Se₈₃", "nominal_atomic_percent": {"As": 6.0, "Se": 83.0, "Si": 11.0}, "how_its_cells_were_made": "A learned potential (a NEP) cooled 6 melts of about 100 atoms (starting temperature 1200 K) at 0.7 K/ps, under 0.3 GPa, and another, PET-MAD, annealed them. VASP, in r²SCAN+rVV10 without spin, then relaxed each glass's atoms and volume at 0 K. The melts were cooled under a load, which was chosen to bring six trial glasses near their measured densities. So fast a quench leaves more disorder than a real glass has, and the composition may really crystallise or unmix.", "cell": "Number 5 of 6. One cell's values scatter about the glass's.", "atoms_in_the_cell": {"As": 6, "Se": 83, "Si": 11}, "structure": {"method": "A learned potential's quench, last relaxed in r²SCAN+rVV10 by our DFT code.", "cubic_cell_side_angstrom": 14.525, "positions_angstrom": {"As": [[1.24, 11.28, 10.76], [4.96, 0.31, 11.55], [3.25, 11.32, 4.24], [2.52, 7.06, 3.44], [7.75, 0.6, 6.8], [4.9, 6.68, 14.06]], "Se": [[1.77, 4.84, 14.35], [3.76, 8.92, 9.12], [0.87, 3.77, 7.65], [9.53, 2.75, 11.55], [8.64, 9.41, 14.42], [8.47, 7.15, 0.56], [3.67, 3.5, 13.59], [11.93, 13.66, 3.74], [10.78, 3.86, 0.32], [11.47, 5.08, 3.36], [3.25, 14.36, 8.77], [7.86, 8.4, 5.04], [4.03, 1.76, 9.87], [3.57, 10.96, 11.23], [6.99, 8.23, 10.61], [9.84, 10.51, 3.1], [12.52, 6.71, 9.79], [12.58, 9.19, 0.78], [10.96, 7.36, 3.48], [11.72, 4.23, 5.57], [9.63, 9.3, 12.31], [7.26, 3.22, 11.18], [13.26, 2.48, 2.37], [1.84, 8.81, 1.89], [12.31, 12.03, 11.83], [5.01, 9.08, 14.15], [7.51, 13.04, 5.56], [7.18, 6.18, 13.39], [6.19, 1.96, 12.88], [6.46, 0.6, 2.84], [8.59, 3.84, 7.92], [0.17, 0.39, 6.05], [2.33, 7.98, 5.67], [13.24, 3.13, 8.29], [14.45, 11.28, 5.31], [13.51, 7.45, 13.96], [5.77, 3.77, 2.27], [7.6, 2.38, 1.8], [1.58, 11.33, 8.34], [4.95, 5.4, 9.0], [12.99, 8.47, 2.96], [0.46, 8.96, 10.75], [7.56, 10.23, 3.58], [6.96, 12.57, 13.17], [2.65, 2.23, 4.43], [2.21, 3.19, 2.31], [12.63, 4.4, 10.18], [10.68, 10.85, 5.31], [8.27, 12.23, 11.33], [8.64, 13.67, 0.05], [5.3, 13.22, 8.38], [4.67, 0.4, 1.0], [5.47, 2.72, 6.43], [5.79, 6.37, 6.98], [3.27, 12.18, 13.34], [8.16, 0.02, 10.47], [0.48, 4.84, 5.59], [3.59, 3.99, 5.66], [8.07, 13.29, 2.22], [4.84, 10.45, 5.86], [13.22, 13.97, 7.68], [11.42, 12.24, 9.65], [12.12, 0.07, 0.11], [13.94, 2.33, 12.98], [4.85, 7.61, 3.12], [0.15, 7.12, 5.97], [10.35, 7.28, 6.96], [10.46, 4.61, 12.64], [3.81, 6.39, 11.93], [6.52, 9.71, 8.74], [8.14, 4.82, 4.57], [3.05, 0.01, 13.08], [12.41, 10.51, 8.38], [10.29, 7.23, 9.33], [3.76, 13.61, 4.85], [4.55, 11.38, 2.19], [9.4, 0.1, 8.52], [9.58, 1.29, 5.37], [0.24, 4.52, 12.61], [11.95, 9.75, 12.19], [0.68, 13.77, 2.52], [8.74, 10.55, 8.26], [0.96, 8.21, 12.94]], "Si": [[4.92, 7.37, 10.19], [4.07, 9.22, 1.67], [12.51, 2.36, 0.22], [14.08, 13.38, 4.49], [9.39, 9.32, 6.48], [9.55, 3.54, 5.85], [5.34, 12.65, 6.17], [13.14, 0.2, 2.15], [14.06, 11.85, 7.5], [4.1, 2.63, 1.14], [6.93, 4.49, 6.48]]}}, "density": {"method": "The volume that VASP's r²SCAN+rVV10 gave after the learned potential's quench.", "known_error": "It was about 4% under the measured density in 32 chalcogenide glasses and films.", "g_per_cm3": 3.96}, "thermal_conductivity": {"method": "Calculated by the harmonic theory of Allen and Feldman, in r²SCAN+rVV10 without spin, by our plane-wave PAW DFT code. That relaxed the cell's atoms again at its volume, to 0.003 eV/Å, and found its force constants by perturbation theory, at 300 eV and Γ. They were interpolated to 4×4×4 wavevectors, with the long-ranged forces of the Born charges. A mode's diffusivity sums its couplings to the others by the heat flux, and we gave that sum's delta function a Gaussian's standard deviation of 0.39 meV, which is four spacings of the lower half of the modes. The modes have Bose–Einstein statistics, and the structure is frozen at every temperature. Anharmonicity, the long free paths of sound waves, any electrons' heat and a film's interfaces are left out.", "known_error": "It usually reads low, and it failed its check on changes. For about 35 chalcogenide glasses and films at room temperature, it gave a median of about 0.75 of the measured value, and 0.6 to 1.15 for eight in ten. Most bulk selenides read about 0.7, as did Ge₂Sb₂Te₅, the best-measured film, while one laboratory's films and two Te-rich glasses mostly read high. It followed the changes among bulk Ge–Ga–Se glasses, but among like tellurides it did worse than assuming none. Other temperatures are unchecked, and many such glasses soften or crystallise below 600 K.", "at_300_k_w_per_m_k": 0.142, "along_x_y_and_z_at_300_k_w_per_m_k": [0.133, 0.124, 0.169], "by_temperature_w_per_m_k": {"100 K": 0.13, "150 K": 0.137, "200 K": 0.14, "250 K": 0.141, "300 K": 0.142, "400 K": 0.143, "500 K": 0.144, "600 K": 0.144}}, "dielectric_response": {"method": "Perturbation theory in r²SCAN+rVV10 by our DFT code, on one shifted k-point, with the ions' part from the harmonic modes at Γ. One soft mode can dominate that part in a cell.", "known_error": "These weren't checked against measurements, and defect levels in a quenched cell's gap can inflate them. In 99 chalcogenide cells the electronic constant was a median 6% above that of a method in VASP, and the static one 9%.", "electronic_dielectric_constant": 6.67, "static_dielectric_constant": 13.9, "mean_born_charges_e": {"As": 1.67, "Se": -0.43, "Si": 2.34}}, "run_times": ["r²SCAN+rVV10 relaxation, perturbation theory with a field and Allen–Feldman sums in our DFT code (100 atoms): 1,147 s on 16 vCPUs (AMD EPYC)."]}